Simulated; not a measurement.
{"formula": "Zr3Cu", "space_group": "Cmcm", "property": "electric field gradients and quadrupole couplings", "method": {"name": "r²SCAN", "program": "dft", "known_error": "In our tests on 74 crystals, 83 quadrupole couplings of various elements lay typically 10% from the measured ones, and within 25% four times in five, though small ones can be far off."}, "notes": ["The gradients are for atoms at rest. Vzz is the tensor's principal value of largest size. A coupling is the size of eQVzz/h, for the isotope's tabulated quadrupole moment Q (Stone, IAEA, INDC(NDS)-0833, 2021). A site's number counts its element's sites in the structure's order."], "caution": "Some of these results are doubtful; see the notes after them.", "structure": {"cell": {"a": 3.249, "b": 10.785, "c": 9.333}, "sites": [["Zr", "4c", 0, 0.0735, 0.25], ["Zr", "8f", 0, 0.3669, 0.0429], ["Cu", "4c", 0, 0.7763, 0.25]], "relaxed_in": "r²SCAN", "starting_structure": "a calculated one from the Alexandria database"}, "values": {"sites": {"Zr1": {"Vzz_1e21_V_per_m2": 0.53, "asymmetry": 0.59, "isotope": "91Zr", "quadrupole_coupling_size_MHz": 2.25, "highest_NQR_line_MHz": 0.637}, "Zr2": {"Vzz_1e21_V_per_m2": -3.73, "asymmetry": 0.62, "isotope": "91Zr", "quadrupole_coupling_size_MHz": 15.9, "highest_NQR_line_MHz": 4.48}, "Cu": {"Vzz_1e21_V_per_m2": 4.94, "asymmetry": 0.17, "Vzz_axis": "along a", "isotope": "63Cu", "quadrupole_coupling_size_MHz": 26.3, "highest_NQR_line_MHz": 13.2}}}, "ground_state": {"method": "r²SCAN", "program": "dft", "energy_above_hull_meV_per_atom": 44, "magnetic_order": "none"}, "notes_on_the_results": {"notes": ["By Löwdin's projections, Cu's d orbitals hold 9.61 electrons, and dxy + dx²−y² − (dxz + dyz)/2 − dz² is −0.03, with z along the axis of Vzz. These counts move charge from anions to cations, so they compare only between sites with like neighbours, and to about 0.03 electron. A positive imbalance makes Vzz more positive, but uneven p orbitals, which aren't counted, often outweigh it.", "At Zr1 and Zr2, a coarser mesh of k-points may change the gradient by up to a quarter, or by 0.04 × 10²¹ V/m² where it is small.", "The remaining notes are on the crystal's structure and ground state.", "Another structure of this formula, one from Alexandria in space group P4/mmm, lies 19 meV per atom below the crystal."]}, "run_times": {"this_property": ["r²SCAN single point with electric field gradients, 2 runs (8 atoms): 10 s (1,176 k-points) and 18 s (2,520 k-points) on 16 vCPUs (AMD EPYC).", "r²SCAN single point (8 atoms, 576 k-points): 45 s on 4 vCPUs (Intel Xeon).", "Together these used 10 vCPU-minutes."]}}